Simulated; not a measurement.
{"formula": "Zn9GaAl2", "space_group": "P4/mmm", "property": "Bader charges", "method": {"name": "r²SCAN, with Bader's analysis of the density", "program": "our DFT code", "known_error": "In our tests on over 100 crystals, our DFT code's and VASP's mean charges of an element differed by 0.01 e in the median, and by about 0.3 e at most, in perchlorates, where our DFT code's match a calculation with all the electrons."}, "notes": ["Sites are numbered by element in the order of the structure's list, and are given only where an element's atoms differ by 0.05 e or more.", "A Bader charge is not an oxidation state: in a salt it's usually smaller, and in an alloy it also counts how the atoms share the space.", "Our own script averages the atoms' charges, and gives any maximum of the density on a bond between two like atoms of a non-metal or metalloid to those atoms.", "Electrons between the atoms, as in an electride, count as an atom's unless the density has a maximum there."], "values": {"mean_charges_e": {"Zn": -0.15, "Ga": -0.12, "Al": 0.73}, "charges_of_unlike_sites_e": {"Zn1": 0.03, "Zn2": -0.25, "Zn3": -0.23, "Zn4": -0.1}, "mean_basin_volumes_Å3": {"Zn": 15.2, "Ga": 16.6, "Al": 12.7}}, "structure": {"cell": {"a": 3.906, "c": 11.735}, "sites": [["Zn", "1a", 0, 0, 0], ["Zn", "2e", 0, 0.5, 0.5], ["Zn", "2g", 0, 0, 0.3339], ["Zn", "4i", 0, 0.5, 0.1687], ["Ga", "1c", 0.5, 0.5, 0], ["Al", "2h", 0.5, 0.5, 0.3345]], "relaxed_in": "r²SCAN", "starting_structure": "a calculated one from the Alexandria database"}, "ground_state": {"method": "r²SCAN", "program": "our DFT code", "energy_above_hull_meV_per_atom": 48, "magnetic_order": "none"}, "run_times": {"this_property": ["Our DFT code, r²SCAN single point with Bader charges (12 atoms, 486 k-points): 29 s on 4 vCPUs (AMD EPYC)."]}}